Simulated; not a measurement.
{"formula": "GaAl2Te3", "space_group": "C2/m", "property": "band gap under pressure", "method": {"name": "r²SCAN+rVV10, from cells of slightly less and more volume with the shape and atoms relaxed, at 0 K", "program": "dft", "known_error": "In our tests of r²SCAN on nine mostly stiff crystals without moments, the gap's dE/d ln V was on average 1.0 eV from the measured one and its dE/dP 7 meV per GPa, though a soft crystal's error per GPa can be many times that."}, "notes": ["Its molecules, chains or layers are only weakly bound to one another, so the modulus, and any slope per GPa, is rough.", "The slopes leave out spin–orbit coupling, which can change them.", "The remaining notes are on the crystal's structure and ground state.", "The gap in r²SCAN+rVV10 is typically 20 to 30% too narrow, by our tests."], "structure": {"cell": {"a": 17.83, "b": 4.091, "c": 10.64, "beta": 105.42}, "sites": [["Ga", "4i", 0.1438, 0, 0.4163], ["Al", "4i", 0.2448, 0, 0.2966], ["Al", "4i", 0.4352, 0, 0.9126], ["Te", "4i", 0.1559, 0, 0.0535], ["Te", "4i", 0.1571, 0, 0.673], ["Te", "4i", 0.4546, 0, 0.6713]], "relaxed_in": "r²SCAN+rVV10", "starting_structure": "a calculated one from the Open Quantum Materials Database"}, "values": {"gap_slope_with_pressure_meV_per_GPa": -148, "gap_slope_with_log_volume_eV": 2.77, "least_direct_gap_slope_with_log_volume_eV": 1.79, "hydrostatic_bulk_modulus_GPa": 18.7}, "ground_state": {"method": "r²SCAN+rVV10", "program": "dft", "energy_above_hull_meV_per_atom": 2, "band_gap_eV": 1.6, "band_gap_with_spin_orbit_eV": 1.55, "magnetic_order": "none"}, "notes_on_the_results": {"notes": ["With 2% less and more volume (steps of 0.02 in ln V), and the shape and atoms relaxed, the pressure changes by +0.41 and −0.33 GPa, which is a bulk modulus of 18.7 GPa. Each 1% of volume changes a by 0.59%, b by 0.12% and c by 0.45%, and the angles too.", "The r²SCAN+rVV10 gap changes by −55 meV when squeezed and by +56 meV when stretched, so dE/d ln V is 2.77 eV and dE/dP is −148.2 meV per GPa.", "The least direct gap changes by −36 meV when squeezed and by +35 meV when stretched, so its dE/d ln V is 1.79 eV and its dE/dP is −96.0 meV per GPa."]}, "run_times": {"this_property": ["r²SCAN+rVV10 relaxation in a fixed cell, 9 runs (12 atoms, 120 k-points): from 16 s (3 steps) to 36 s (5 steps) on 16 vCPUs, summing to 3.4 min.", "r²SCAN+rVV10 single point with band energies, 3 runs (12 atoms, bands at 40 k-points): from 8 s to 9 s (both of those: 36 k-points) on 16 vCPUs (AMD EPYC), summing to 25 s.", "Together these used 60 vCPU-minutes."]}}